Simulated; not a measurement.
{"series": "The structure and bands of amorphous In–Ga–Zn oxides with Ga:Zn = 2:1", "what_changes": "In's share of the cations, and the rate of cooling where the members' names differ in it", "about": "These values are gathered from the members' own records, and the series may have further members that aren't given here. A pair of members is compared in the methods that have both. The methods disagree on it if two put it in opposite orders, each by more than any stated margin, and it's otherwise too close to tell if one is within that margin. Signs are counted likewise. A percentage is null where the mean size is within the margin. Agreement between methods doesn't show that they're right.", "quantities": [{"quantity": "gap, in eV", "methods_and_checks": ["Plane-wave PAW calculations in the DFT code, on periodic amorphous cells of about 72 metal atoms, which a learned potential quenched and r²SCAN relaxed. The other methods are single points there, and the nuclei are at rest. DD-PBE0 has 1/ε∞ of exact exchange, and HISS is a double range-separated hybrid. DD-RSH-CAM has Thomas and Fermi's range here, counting the d shells, which isn't fitted to ε(q) as the published method's is. Each value is from six to eight cells, which the methods share, so they can agree on a difference that is only the cells' scatter. Cells that began to crystallise were dropped, and r²SCAN aged the rest by keeping the lower forms that passing defects set off. Real films are sputtered or grown, and not quenched. The gap is from the highest filled level to the lowest empty one. The former is a localised tail state, so it isn't a Tauc gap. Before any ageing, eight cells of InGaZnO₄ that were three times as large had mean gaps at Γ 11 ± 4% narrower in r²SCAN and 7 ± 2% in HSE06 than eight of this size (with standard errors). So the gap isn't converged in size, probably since a larger cell holds a deeper tail state. Against measured films, r²SCAN's densities of InGaZnO₄, In₂O₃ and Ga₂O₃ were 2.3% off and the peaks of six bond lengths 0.9% (root mean squares), within our bars of 5 and 2%. Ten measured gaps, of eight compositions from In:Ga:Zn 1:0:1 to Ga₂O₃, were compared with the nearest of ours. On average HSE06's were 21% too narrow, which misses our bar of 15%, r²SCAN's 56%, TASK's 25% and those of G₀W₀ on r²SCAN 6%, while HISS's were 8% too wide, DD-PBE0's 9% and DD-RSH-CAM's 34%. A measured gap is an extrapolated onset, which leaves out the tail states that set these. HSE06's changes with composition were off by 18% of the measured changes (0.14 eV), within our bar of 50%. With no bar set, for InGaZnO₄ and Ga₂O₃ the root of DD-PBE0's ε∞ was 3 to 5% under the refractive index at 620 to 980 nm, and that ε∞ with the ions' part was 1 and 10% over the static permittivity. The masses and edges weren't checked."], "members": [{"member": "In:Ga:Zn = 0:2:1, cooled at 10 K/ps", "note": "r²SCAN's standard error over 8 cells is 0.08. The two DD hybrids take 1/ε∞ = 0.313.", "r²SCAN": 1.87, "TASK": 2.99, "HSE06": 3.1, "HISS": 4.05, "DD-PBE0": 4.44, "DD-RSH-CAM": 5.25, "G₀W₀ on r²SCAN": 3.84}, {"member": "In:Ga:Zn = 1:2:1, cooled at 10 K/ps", "note": "r²SCAN's standard error over 8 cells is 0.04. The two DD hybrids take 1/ε∞ = 0.287.", "r²SCAN": 1.59, "TASK": 2.61, "HSE06": 2.73, "HISS": 3.67, "DD-PBE0": 3.8, "DD-RSH-CAM": 4.59, "G₀W₀ on r²SCAN": 3.27}, {"member": "In:Ga:Zn = 2:2:1, cooled at 10 K/ps", "note": "r²SCAN's standard error over 8 cells is 0.04. The two DD hybrids take 1/ε∞ = 0.278.", "r²SCAN": 1.39, "TASK": 2.37, "HSE06": 2.51, "HISS": 3.44, "DD-PBE0": 3.48, "DD-RSH-CAM": 4.27, "G₀W₀ on r²SCAN": 2.97}, {"member": "In:Ga:Zn = 3:2:1, cooled at 10 K/ps", "note": "r²SCAN's standard error over 8 cells is 0.04. The two DD hybrids take 1/ε∞ = 0.267.", "r²SCAN": 1.33, "TASK": 2.27, "HSE06": 2.41, "HISS": 3.34, "DD-PBE0": 3.27, "DD-RSH-CAM": 4.04, "G₀W₀ on r²SCAN": 2.8}], "agreement": {"margin": 0.1, "all methods": {"on_each_member's_sign": {"agree": 4, "disagree": 0}, "on_each_pair's_order": {"agree": 5, "disagree": 0, "too_close_to_tell": 1}}, "TASK against r²SCAN": {"on_each_member's_sign": {"agree": 4, "disagree": 0}, "on_each_pair's_order": {"agree": 5, "disagree": 0, "too_close_to_tell": 1}, "mean_difference": 1.02, "mean_absolute_difference_as_percent_of_the_mean_size": 65.7, "mean_absolute_difference_in_changes_between_members_as_percent_of_their_mean_size": 31.9}, "HSE06 against r²SCAN": {"on_each_member's_sign": {"agree": 4, "disagree": 0}, "on_each_pair's_order": {"agree": 5, "disagree": 0, "too_close_to_tell": 1}, "mean_difference": 1.14, "mean_absolute_difference_as_percent_of_the_mean_size": 73.9, "mean_absolute_difference_in_changes_between_members_as_percent_of_their_mean_size": 25.8}, "HISS against r²SCAN": {"on_each_member's_sign": {"agree": 4, "disagree": 0}, "on_each_pair's_order": {"agree": 5, "disagree": 0, "too_close_to_tell": 1}, "mean_difference": 2.08, "mean_absolute_difference_as_percent_of_the_mean_size": 134.6, "mean_absolute_difference_in_changes_between_members_as_percent_of_their_mean_size": 29.7}, "DD-PBE0 against r²SCAN": {"on_each_member's_sign": {"agree": 4, "disagree": 0}, "on_each_pair's_order": {"agree": 5, "disagree": 0, "too_close_to_tell": 1}, "mean_difference": 2.2, "mean_absolute_difference_as_percent_of_the_mean_size": 142.6, "mean_absolute_difference_in_changes_between_members_as_percent_of_their_mean_size": 110.4}, "DD-RSH-CAM against r²SCAN": {"on_each_member's_sign": {"agree": 4, "disagree": 0}, "on_each_pair's_order": {"agree": 5, "disagree": 0, "too_close_to_tell": 1}, "mean_difference": 2.99, "mean_absolute_difference_as_percent_of_the_mean_size": 193.7, "mean_absolute_difference_in_changes_between_members_as_percent_of_their_mean_size": 117.0}, "G₀W₀ on r²SCAN against r²SCAN": {"on_each_member's_sign": {"agree": 4, "disagree": 0}, "on_each_pair's_order": {"agree": 5, "disagree": 0, "too_close_to_tell": 1}, "mean_difference": 1.67, "mean_absolute_difference_as_percent_of_the_mean_size": 108.4, "mean_absolute_difference_in_changes_between_members_as_percent_of_their_mean_size": 87.9}}}, {"quantity": "valence edge against a reference at the O atoms, in eV", "methods_and_checks": ["Plane-wave PAW calculations in the DFT code, on periodic amorphous cells of about 72 metal atoms, which a learned potential quenched and r²SCAN relaxed. The other methods are single points there, and the nuclei are at rest. DD-PBE0 has 1/ε∞ of exact exchange, and HISS is a double range-separated hybrid. DD-RSH-CAM has Thomas and Fermi's range here, counting the d shells, which isn't fitted to ε(q) as the published method's is. Each value is from six to eight cells, which the methods share, so they can agree on a difference that is only the cells' scatter. Cells that began to crystallise were dropped, and r²SCAN aged the rest by keeping the lower forms that passing defects set off. Real films are sputtered or grown, and not quenched. An edge's zero is the electrostatic potential within 0.5 Å of the O nuclei, less the free atom's, as a mean. It depends on the PAW datasets, so only changes between films in one method mean anything. Those aren't band offsets, since the zero moves with O's neighbours, as a core level does. Before any ageing, eight cells of InGaZnO₄ that were three times as large had mean gaps at Γ 11 ± 4% narrower in r²SCAN and 7 ± 2% in HSE06 than eight of this size (with standard errors). So the gap isn't converged in size, probably since a larger cell holds a deeper tail state."], "members": [{"member": "In:Ga:Zn = 0:2:1, cooled at 10 K/ps", "note": "r²SCAN's standard error over 8 cells is 0.08. The two DD hybrids take 1/ε∞ = 0.313.", "r²SCAN": -9.95, "TASK": -10.42, "HSE06": -10.82, "HISS": -11.83, "DD-PBE0": -11.7, "DD-RSH-CAM": -12.51}, {"member": "In:Ga:Zn = 1:2:1, cooled at 10 K/ps", "note": "r²SCAN's standard error over 8 cells is 0.03. The two DD hybrids take 1/ε∞ = 0.287.", "r²SCAN": -10.13, "TASK": -10.62, "HSE06": -10.96, "HISS": -11.99, "DD-PBE0": -11.65, "DD-RSH-CAM": -12.46}, {"member": "In:Ga:Zn = 2:2:1, cooled at 10 K/ps", "note": "r²SCAN's standard error over 8 cells is 0.04. The two DD hybrids take 1/ε∞ = 0.278.", "r²SCAN": -10.16, "TASK": -10.66, "HSE06": -10.99, "HISS": -12.02, "DD-PBE0": -11.61, "DD-RSH-CAM": -12.42}, {"member": "In:Ga:Zn = 3:2:1, cooled at 10 K/ps", "note": "r²SCAN's standard error over 8 cells is 0.03. The two DD hybrids take 1/ε∞ = 0.267.", "r²SCAN": -10.23, "TASK": -10.74, "HSE06": -11.04, "HISS": -12.06, "DD-PBE0": -11.57, "DD-RSH-CAM": -12.37}], "agreement": {"margin": 0.09, "all methods": {"on_each_member's_sign": {"agree": 4, "disagree": 0}, "on_each_pair's_order": {"agree": 0, "disagree": 1, "too_close_to_tell": 5}}, "TASK against r²SCAN": {"on_each_member's_sign": {"agree": 4, "disagree": 0}, "on_each_pair's_order": {"agree": 4, "disagree": 0, "too_close_to_tell": 2}, "mean_difference": -0.492, "mean_absolute_difference_as_percent_of_the_mean_size": 4.9, "mean_absolute_difference_in_changes_between_members_as_percent_of_their_mean_size": 14.9}, "HSE06 against r²SCAN": {"on_each_member's_sign": {"agree": 4, "disagree": 0}, "on_each_pair's_order": {"agree": 3, "disagree": 0, "too_close_to_tell": 3}, "mean_difference": -0.835, "mean_absolute_difference_as_percent_of_the_mean_size": 8.3, "mean_absolute_difference_in_changes_between_members_as_percent_of_their_mean_size": 20.7}, "HISS against r²SCAN": {"on_each_member's_sign": {"agree": 4, "disagree": 0}, "on_each_pair's_order": {"agree": 3, "disagree": 0, "too_close_to_tell": 3}, "mean_difference": -1.86, "mean_absolute_difference_as_percent_of_the_mean_size": 18.4, "mean_absolute_difference_in_changes_between_members_as_percent_of_their_mean_size": 17.2}, "DD-PBE0 against r²SCAN": {"on_each_member's_sign": {"agree": 4, "disagree": 0}, "on_each_pair's_order": {"agree": 0, "disagree": 1, "too_close_to_tell": 5}, "mean_difference": -1.51, "mean_absolute_difference_as_percent_of_the_mean_size": 15.0, "mean_absolute_difference_in_changes_between_members_as_percent_of_their_mean_size": 149.4}, "DD-RSH-CAM against r²SCAN": {"on_each_member's_sign": {"agree": 4, "disagree": 0}, "on_each_pair's_order": {"agree": 0, "disagree": 1, "too_close_to_tell": 5}, "mean_difference": -2.32, "mean_absolute_difference_as_percent_of_the_mean_size": 23.0, "mean_absolute_difference_in_changes_between_members_as_percent_of_their_mean_size": 152.9}}}, {"quantity": "conduction edge against a reference at the O atoms, in eV", "methods_and_checks": ["Plane-wave PAW calculations in the DFT code, on periodic amorphous cells of about 72 metal atoms, which a learned potential quenched and r²SCAN relaxed. The other methods are single points there, and the nuclei are at rest. DD-PBE0 has 1/ε∞ of exact exchange, and HISS is a double range-separated hybrid. DD-RSH-CAM has Thomas and Fermi's range here, counting the d shells, which isn't fitted to ε(q) as the published method's is. Each value is from six to eight cells, which the methods share, so they can agree on a difference that is only the cells' scatter. Cells that began to crystallise were dropped, and r²SCAN aged the rest by keeping the lower forms that passing defects set off. Real films are sputtered or grown, and not quenched. An edge's zero is the electrostatic potential within 0.5 Å of the O nuclei, less the free atom's, as a mean. It depends on the PAW datasets, so only changes between films in one method mean anything. Those aren't band offsets, since the zero moves with O's neighbours, as a core level does."], "members": [{"member": "In:Ga:Zn = 0:2:1, cooled at 10 K/ps", "note": "r²SCAN's standard error over 8 cells is 0.008. The two DD hybrids take 1/ε∞ = 0.313.", "r²SCAN": -8.08, "TASK": -7.42, "HSE06": -7.72, "HISS": -7.78, "DD-PBE0": -7.26, "DD-RSH-CAM": -7.26}, {"member": "In:Ga:Zn = 1:2:1, cooled at 10 K/ps", "note": "r²SCAN's standard error over 8 cells is 0.01. The two DD hybrids take 1/ε∞ = 0.287.", "r²SCAN": -8.54, "TASK": -8.02, "HSE06": -8.23, "HISS": -8.31, "DD-PBE0": -7.85, "DD-RSH-CAM": -7.86}, {"member": "In:Ga:Zn = 2:2:1, cooled at 10 K/ps", "note": "r²SCAN's standard error over 8 cells is 0.01. The two DD hybrids take 1/ε∞ = 0.278.", "r²SCAN": -8.77, "TASK": -8.29, "HSE06": -8.48, "HISS": -8.58, "DD-PBE0": -8.13, "DD-RSH-CAM": -8.15}, {"member": "In:Ga:Zn = 3:2:1, cooled at 10 K/ps", "note": "r²SCAN's standard error over 8 cells is 0.009. The two DD hybrids take 1/ε∞ = 0.267.", "r²SCAN": -8.9, "TASK": -8.46, "HSE06": -8.63, "HISS": -8.72, "DD-PBE0": -8.3, "DD-RSH-CAM": -8.33}], "agreement": {"margin": 0.03, "all methods": {"on_each_member's_sign": {"agree": 4, "disagree": 0}, "on_each_pair's_order": {"agree": 6, "disagree": 0}}, "TASK against r²SCAN": {"on_each_member's_sign": {"agree": 4, "disagree": 0}, "on_each_pair's_order": {"agree": 6, "disagree": 0}, "mean_difference": 0.525, "mean_absolute_difference_as_percent_of_the_mean_size": 6.1, "mean_absolute_difference_in_changes_between_members_as_percent_of_their_mean_size": 26.0}, "HSE06 against r²SCAN": {"on_each_member's_sign": {"agree": 4, "disagree": 0}, "on_each_pair's_order": {"agree": 6, "disagree": 0}, "mean_difference": 0.307, "mean_absolute_difference_as_percent_of_the_mean_size": 3.6, "mean_absolute_difference_in_changes_between_members_as_percent_of_their_mean_size": 10.8}, "HISS against r²SCAN": {"on_each_member's_sign": {"agree": 4, "disagree": 0}, "on_each_pair's_order": {"agree": 6, "disagree": 0}, "mean_difference": 0.225, "mean_absolute_difference_as_percent_of_the_mean_size": 2.6, "mean_absolute_difference_in_changes_between_members_as_percent_of_their_mean_size": 14.9}, "DD-PBE0 against r²SCAN": {"on_each_member's_sign": {"agree": 4, "disagree": 0}, "on_each_pair's_order": {"agree": 6, "disagree": 0}, "mean_difference": 0.687, "mean_absolute_difference_as_percent_of_the_mean_size": 8.0, "mean_absolute_difference_in_changes_between_members_as_percent_of_their_mean_size": 26.4}, "DD-RSH-CAM against r²SCAN": {"on_each_member's_sign": {"agree": 4, "disagree": 0}, "on_each_pair's_order": {"agree": 6, "disagree": 0}, "mean_difference": 0.672, "mean_absolute_difference_as_percent_of_the_mean_size": 7.8, "mean_absolute_difference_in_changes_between_members_as_percent_of_their_mean_size": 30.1}}}, {"quantity": "electron's effective mass, in m₀", "methods_and_checks": ["Plane-wave PAW calculations in the DFT code, on periodic amorphous cells of about 72 metal atoms, which a learned potential quenched and r²SCAN relaxed. The other methods are single points there, and the nuclei are at rest. Each value is from six to eight cells, which the methods share, so they can agree on a difference that is only the cells' scatter. Cells that began to crystallise were dropped, and r²SCAN aged the rest by keeping the lower forms that passing defects set off. Real films are sputtered or grown, and not quenched. The mass is the mean of three at the conduction band's minimum, with no carriers."], "members": [{"member": "In:Ga:Zn = 0:2:1, cooled at 10 K/ps", "note": "r²SCAN's standard error over 8 cells is 0.002.", "r²SCAN": 0.282, "TASK": 0.337, "HSE06": 0.303}, {"member": "In:Ga:Zn = 1:2:1, cooled at 10 K/ps", "note": "r²SCAN's standard error over 8 cells is 0.002.", "r²SCAN": 0.253, "TASK": 0.31, "HSE06": 0.276}, {"member": "In:Ga:Zn = 2:2:1, cooled at 10 K/ps", "note": "r²SCAN's standard error over 8 cells is 0.002.", "r²SCAN": 0.238, "TASK": 0.294, "HSE06": 0.262}, {"member": "In:Ga:Zn = 3:2:1, cooled at 10 K/ps", "note": "r²SCAN's standard error over 8 cells is 0.001.", "r²SCAN": 0.224, "TASK": 0.277, "HSE06": 0.247}], "agreement": {"margin": 0.004, "all methods": {"on_each_member's_sign": {"agree": 4, "disagree": 0}, "on_each_pair's_order": {"agree": 6, "disagree": 0}}, "TASK against r²SCAN": {"on_each_member's_sign": {"agree": 4, "disagree": 0}, "on_each_pair's_order": {"agree": 6, "disagree": 0}, "mean_difference": 0.0553, "mean_absolute_difference_as_percent_of_the_mean_size": 22.2, "mean_absolute_difference_in_changes_between_members_as_percent_of_their_mean_size": 6.9}, "HSE06 against r²SCAN": {"on_each_member's_sign": {"agree": 4, "disagree": 0}, "on_each_pair's_order": {"agree": 6, "disagree": 0}, "mean_difference": 0.0228, "mean_absolute_difference_as_percent_of_the_mean_size": 9.1, "mean_absolute_difference_in_changes_between_members_as_percent_of_their_mean_size": 4.8}}}, {"quantity": "optical permittivity ε∞", "methods_and_checks": ["Plane-wave PAW calculations in the DFT code, on periodic amorphous cells of about 72 metal atoms, which a learned potential quenched and r²SCAN relaxed. The other methods are single points there, and the nuclei are at rest. Each value is from six to eight cells, which the methods share, so they can agree on a difference that is only the cells' scatter. Cells that began to crystallise were dropped, and r²SCAN aged the rest by keeping the lower forms that passing defects set off. Real films are sputtered or grown, and not quenched. DD-PBE0's share of exact exchange is here 1.11 over r²SCAN's ε∞ of the cell."], "members": [{"member": "In:Ga:Zn = 0:2:1, cooled at 10 K/ps", "note": "r²SCAN's standard error over 8 cells is 0.02.", "r²SCAN": 3.55, "DD-PBE0": 3.19}, {"member": "In:Ga:Zn = 1:2:1, cooled at 10 K/ps", "note": "r²SCAN's standard error over 8 cells is 0.02.", "r²SCAN": 3.85, "DD-PBE0": 3.48}, {"member": "In:Ga:Zn = 2:2:1, cooled at 10 K/ps", "note": "r²SCAN's standard error over 8 cells is 0.03.", "r²SCAN": 3.99, "DD-PBE0": 3.6}, {"member": "In:Ga:Zn = 3:2:1, cooled at 10 K/ps", "note": "r²SCAN's standard error over 8 cells is 0.01.", "r²SCAN": 4.14, "DD-PBE0": 3.75}], "agreement": {"margin": 0.05, "DD-PBE0 against r²SCAN": {"on_each_member's_sign": {"agree": 4, "disagree": 0}, "on_each_pair's_order": {"agree": 6, "disagree": 0}, "mean_difference": -0.377, "mean_absolute_difference_as_percent_of_the_mean_size": 9.7, "mean_absolute_difference_in_changes_between_members_as_percent_of_their_mean_size": 5.8}}}, {"quantity": "ions' part of the static permittivity", "methods_and_checks": ["Plane-wave PAW calculations in the DFT code, on periodic amorphous cells of about 72 metal atoms, which a learned potential quenched and r²SCAN relaxed. The other methods are single points there, and the nuclei are at rest. Each value is from six to eight cells, which the methods share, so they can agree on a difference that is only the cells' scatter. Cells that began to crystallise were dropped, and r²SCAN aged the rest by keeping the lower forms that passing defects set off. Real films are sputtered or grown, and not quenched. The ions' part is harmonic and at fixed strain, and one soft mode can raise it greatly, so a film's is its cells' median."], "members": [{"member": "In:Ga:Zn = 0:2:1, cooled at 10 K/ps", "note": "r²SCAN's standard error over 8 cells is 0.2.", "r²SCAN": 7.2}, {"member": "In:Ga:Zn = 1:2:1, cooled at 10 K/ps", "note": "r²SCAN's standard error over 8 cells is 0.2.", "r²SCAN": 8.7}, {"member": "In:Ga:Zn = 2:2:1, cooled at 10 K/ps", "note": "r²SCAN's standard error over 8 cells is 0.4.", "r²SCAN": 8.9}, {"member": "In:Ga:Zn = 3:2:1, cooled at 10 K/ps", "note": "r²SCAN's standard error over 8 cells is 0.4.", "r²SCAN": 10.2}]}, {"quantity": "density, in g/cm³", "methods_and_checks": ["Plane-wave PAW calculations in the DFT code, on periodic amorphous cells of about 72 metal atoms, which a learned potential quenched and r²SCAN relaxed. The other methods are single points there, and the nuclei are at rest. Each value is from six to eight cells, which the methods share, so they can agree on a difference that is only the cells' scatter. Cells that began to crystallise were dropped, and r²SCAN aged the rest by keeping the lower forms that passing defects set off. Real films are sputtered or grown, and not quenched."], "members": [{"member": "In:Ga:Zn = 0:2:1, cooled at 10 K/ps", "note": "r²SCAN's standard error over 8 cells is 0.03.", "r²SCAN": 5.08}, {"member": "In:Ga:Zn = 1:2:1, cooled at 10 K/ps", "note": "r²SCAN's standard error over 8 cells is 0.04.", "r²SCAN": 5.66}, {"member": "In:Ga:Zn = 2:2:1, cooled at 10 K/ps", "note": "r²SCAN's standard error over 8 cells is 0.04.", "r²SCAN": 5.88}, {"member": "In:Ga:Zn = 3:2:1, cooled at 10 K/ps", "note": "r²SCAN's standard error over 8 cells is 0.02.", "r²SCAN": 6.15}]}, {"quantity": "mean Ga–O bond, in Å", "methods_and_checks": ["Plane-wave PAW calculations in the DFT code, on periodic amorphous cells of about 72 metal atoms, which a learned potential quenched and r²SCAN relaxed. The other methods are single points there, and the nuclei are at rest. Each value is from six to eight cells, which the methods share, so they can agree on a difference that is only the cells' scatter. Cells that began to crystallise were dropped, and r²SCAN aged the rest by keeping the lower forms that passing defects set off. Real films are sputtered or grown, and not quenched. A metal atom is bonded to each O within 2.65 Å for In, 2.4 for Ga and 2.5 for Zn."], "members": [{"member": "In:Ga:Zn = 0:2:1, cooled at 10 K/ps", "note": "r²SCAN's standard error over 8 cells is 0.002.", "r²SCAN": 1.879}, {"member": "In:Ga:Zn = 1:2:1, cooled at 10 K/ps", "note": "r²SCAN's standard error over 8 cells is 0.005.", "r²SCAN": 1.894}, {"member": "In:Ga:Zn = 2:2:1, cooled at 10 K/ps", "note": "r²SCAN's standard error over 8 cells is 0.005.", "r²SCAN": 1.888}, {"member": "In:Ga:Zn = 3:2:1, cooled at 10 K/ps", "note": "r²SCAN's standard error over 8 cells is 0.002.", "r²SCAN": 1.897}]}, {"quantity": "mean Zn–O bond, in Å", "methods_and_checks": ["Plane-wave PAW calculations in the DFT code, on periodic amorphous cells of about 72 metal atoms, which a learned potential quenched and r²SCAN relaxed. The other methods are single points there, and the nuclei are at rest. Each value is from six to eight cells, which the methods share, so they can agree on a difference that is only the cells' scatter. Cells that began to crystallise were dropped, and r²SCAN aged the rest by keeping the lower forms that passing defects set off. Real films are sputtered or grown, and not quenched. A metal atom is bonded to each O within 2.65 Å for In, 2.4 for Ga and 2.5 for Zn."], "members": [{"member": "In:Ga:Zn = 0:2:1, cooled at 10 K/ps", "note": "r²SCAN's standard error over 8 cells is 0.007.", "r²SCAN": 2.002}, {"member": "In:Ga:Zn = 1:2:1, cooled at 10 K/ps", "note": "r²SCAN's standard error over 8 cells is 0.005.", "r²SCAN": 2.015}, {"member": "In:Ga:Zn = 2:2:1, cooled at 10 K/ps", "note": "r²SCAN's standard error over 8 cells is 0.006.", "r²SCAN": 2.015}, {"member": "In:Ga:Zn = 3:2:1, cooled at 10 K/ps", "note": "r²SCAN's standard error over 8 cells is 0.006.", "r²SCAN": 2.026}]}, {"quantity": "mean number of bonds of Ga", "methods_and_checks": ["Plane-wave PAW calculations in the DFT code, on periodic amorphous cells of about 72 metal atoms, which a learned potential quenched and r²SCAN relaxed. The other methods are single points there, and the nuclei are at rest. Each value is from six to eight cells, which the methods share, so they can agree on a difference that is only the cells' scatter. Cells that began to crystallise were dropped, and r²SCAN aged the rest by keeping the lower forms that passing defects set off. Real films are sputtered or grown, and not quenched. A metal atom is bonded to each O within 2.65 Å for In, 2.4 for Ga and 2.5 for Zn."], "members": [{"member": "In:Ga:Zn = 0:2:1, cooled at 10 K/ps", "note": "r²SCAN's standard error over 8 cells is 0.02.", "r²SCAN": 4.24}, {"member": "In:Ga:Zn = 1:2:1, cooled at 10 K/ps", "note": "r²SCAN's standard error over 8 cells is 0.05.", "r²SCAN": 4.38}, {"member": "In:Ga:Zn = 2:2:1, cooled at 10 K/ps", "note": "r²SCAN's standard error over 8 cells is 0.04.", "r²SCAN": 4.32}, {"member": "In:Ga:Zn = 3:2:1, cooled at 10 K/ps", "note": "r²SCAN's standard error over 8 cells is 0.02.", "r²SCAN": 4.39}]}, {"quantity": "mean number of bonds of Zn", "methods_and_checks": ["Plane-wave PAW calculations in the DFT code, on periodic amorphous cells of about 72 metal atoms, which a learned potential quenched and r²SCAN relaxed. The other methods are single points there, and the nuclei are at rest. Each value is from six to eight cells, which the methods share, so they can agree on a difference that is only the cells' scatter. Cells that began to crystallise were dropped, and r²SCAN aged the rest by keeping the lower forms that passing defects set off. Real films are sputtered or grown, and not quenched. A metal atom is bonded to each O within 2.65 Å for In, 2.4 for Ga and 2.5 for Zn."], "members": [{"member": "In:Ga:Zn = 0:2:1, cooled at 10 K/ps", "note": "r²SCAN's standard error over 8 cells is 0.05.", "r²SCAN": 4.12}, {"member": "In:Ga:Zn = 1:2:1, cooled at 10 K/ps", "note": "r²SCAN's standard error over 8 cells is 0.04.", "r²SCAN": 4.24}, {"member": "In:Ga:Zn = 2:2:1, cooled at 10 K/ps", "note": "r²SCAN's standard error over 8 cells is 0.05.", "r²SCAN": 4.25}, {"member": "In:Ga:Zn = 3:2:1, cooled at 10 K/ps", "note": "r²SCAN's standard error over 8 cells is 0.04.", "r²SCAN": 4.35}]}, {"quantity": "mean number of bonds of O", "methods_and_checks": ["Plane-wave PAW calculations in the DFT code, on periodic amorphous cells of about 72 metal atoms, which a learned potential quenched and r²SCAN relaxed. The other methods are single points there, and the nuclei are at rest. Each value is from six to eight cells, which the methods share, so they can agree on a difference that is only the cells' scatter. Cells that began to crystallise were dropped, and r²SCAN aged the rest by keeping the lower forms that passing defects set off. Real films are sputtered or grown, and not quenched. A metal atom is bonded to each O within 2.65 Å for In, 2.4 for Ga and 2.5 for Zn."], "members": [{"member": "In:Ga:Zn = 0:2:1, cooled at 10 K/ps", "note": "r²SCAN's standard error over 8 cells is 0.02.", "r²SCAN": 3.15}, {"member": "In:Ga:Zn = 1:2:1, cooled at 10 K/ps", "note": "r²SCAN's standard error over 8 cells is 0.02.", "r²SCAN": 3.37}, {"member": "In:Ga:Zn = 2:2:1, cooled at 10 K/ps", "note": "r²SCAN's standard error over 8 cells is 0.02.", "r²SCAN": 3.41}, {"member": "In:Ga:Zn = 3:2:1, cooled at 10 K/ps", "note": "r²SCAN's standard error over 8 cells is 0.01.", "r²SCAN": 3.51}]}, {"quantity": "mean In–O bond, in Å", "methods_and_checks": ["Plane-wave PAW calculations in the DFT code, on periodic amorphous cells of about 72 metal atoms, which a learned potential quenched and r²SCAN relaxed. The other methods are single points there, and the nuclei are at rest. Each value is from six to eight cells, which the methods share, so they can agree on a difference that is only the cells' scatter. Cells that began to crystallise were dropped, and r²SCAN aged the rest by keeping the lower forms that passing defects set off. Real films are sputtered or grown, and not quenched. A metal atom is bonded to each O within 2.65 Å for In, 2.4 for Ga and 2.5 for Zn."], "members": [{"member": "In:Ga:Zn = 1:2:1, cooled at 10 K/ps", "note": "r²SCAN's standard error over 8 cells is 0.003.", "r²SCAN": 2.18}, {"member": "In:Ga:Zn = 2:2:1, cooled at 10 K/ps", "note": "r²SCAN's standard error over 8 cells is 0.004.", "r²SCAN": 2.181}, {"member": "In:Ga:Zn = 3:2:1, cooled at 10 K/ps", "note": "r²SCAN's standard error over 8 cells is 0.002.", "r²SCAN": 2.184}]}, {"quantity": "mean number of bonds of In", "methods_and_checks": ["Plane-wave PAW calculations in the DFT code, on periodic amorphous cells of about 72 metal atoms, which a learned potential quenched and r²SCAN relaxed. The other methods are single points there, and the nuclei are at rest. Each value is from six to eight cells, which the methods share, so they can agree on a difference that is only the cells' scatter. Cells that began to crystallise were dropped, and r²SCAN aged the rest by keeping the lower forms that passing defects set off. Real films are sputtered or grown, and not quenched. A metal atom is bonded to each O within 2.65 Å for In, 2.4 for Ga and 2.5 for Zn."], "members": [{"member": "In:Ga:Zn = 1:2:1, cooled at 10 K/ps", "note": "r²SCAN's standard error over 8 cells is 0.04.", "r²SCAN": 5.54}, {"member": "In:Ga:Zn = 2:2:1, cooled at 10 K/ps", "note": "r²SCAN's standard error over 8 cells is 0.05.", "r²SCAN": 5.48}, {"member": "In:Ga:Zn = 3:2:1, cooled at 10 K/ps", "note": "r²SCAN's standard error over 8 cells is 0.03.", "r²SCAN": 5.57}]}]}